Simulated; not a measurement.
{"formula": "CdP4", "space_group": "P2_1/c", "property": "relaxed structure and ground state", "method": {"name": "revPBE+D3", "program": "dft", "in_general": "The crystal is relaxed with density functional theory in a plane-wave PAW code, using revPBE+D3, with spin. That is revPBE, a GGA functional, with the D3(BJ) correction for dispersion forces. DFT starts from a learned potential's guess (PET-MAD or PET-OMat) where that lies near the starting structure, and from the starting structure too where the guess goes far. A few collinear magnetic orders are tried wherever a moment survives, and the relaxation keeps the starting symmetry unless such an order lowers it. All this is at 0 K, for perfectly ordered crystals, without zero-point energy, spin–orbit coupling or a Hubbard U."}, "values": {"volume_Å3_per_atom": 19.5, "density_g_per_cm3": 4.03, "formation_energy_eV_per_atom": -0.051, "band_gap_eV": 0.2, "least_direct_gap_eV": 0.36, "magnetic_order": "none"}, "structure": {"cell": {"a": 5.185, "b": 5.06, "c": 7.539, "beta": 99.68}, "sites": [["Cd", "2a", 0, 0, 0], ["P", "4e", 0.2581, 0.2061, 0.7538], ["P", "4e", 0.3941, 0.6094, 0.0966]], "relaxed_in": "revPBE+D3", "starting_structure": "a measured one from the Crystallography Open Database", "before_relaxation": {"space_group": "P2_1/c", "cell": {"a": 5.27, "b": 5.19, "c": 7.66, "beta": 99.47}, "sites": [["Cd", "2a", 0, 0, 0], ["P", "4e", 0.259, 0.205, 0.75], ["P", "4e", 0.398, 0.603, 0.097]]}}, "measured": ["Measured at an unlisted temperature: a = 5.270 Å, b = 5.190 Å, c = 7.660 Å and β = 99.47° (Krebs et al., Zeitschrift für anorganische und allgemeine Chemie 285, 15, 1956; COD 1537549). The relaxed volume is 5.7% smaller. In the measured cell, the relaxed fractional coordinates put every atom within 0.04 Å of its measured place."], "notes_on_the_results": {"notes": ["Relaxed CdP₄: space group P2_1/c, 10 atoms in the primitive cell, 19.50 Å³ per atom, 4.03 g/cm³", "Neighbours: Cd has 6 P (2 at 2.61, 2 at 2.68 and 2 at 2.85 Å) [CdP₆ octahedron]. P1 has 2 P at 2.17 and 2.18 Å (106° apart) and 2 Cd at 2.61 and 2.68 Å. P2 has 3 P (1 at 2.17, 1 at 2.18 and 1 at 2.26 Å) and 1 Cd at 2.85 Å.", "Formation energy: −0.051 eV per atom, from hcp Cd (space group P6_3/mmc) and black P (space group Cmce; measured enthalpies usually start from red P or else from white P, which lies higher).", "Magnetism: no moments survive from a start with parallel spins.", "Band gap (revPBE+D3): 0.20 eV, indirect, from Γ to a point near k = (0.1, 0, −0.18). At their nearest, the two edges' k-points lie 0.18 Å⁻¹ apart. The least direct gap is 0.36 eV, at a point near k = (0.04, 0, 0). Here k is in the reciprocal axes of the conventional cell."]}, "run_times": {"this_calculation": ["revPBE+D3 single point, 5 runs (10 atoms): from 3 s (60 k-points, light settings) to 13 s (48 k-points, spin-polarised) on 4 vCPUs, summing to 41 s.", "revPBE+D3 relaxation (10 atoms, 90 k-points, 8 steps): 29 s on 4 vCPUs (AMD EPYC).", "revPBE+D3 single point with band energies (10 atoms, 120 k-points, bands at 217 k-points): 4 s on 16 vCPUs (AMD EPYC).", "revPBE+D3 single point with band energies, 3 runs (10 atoms, 120 k-points): from 5 s (bands at 15 k-points) to 8 s (bands at 10 k-points) on 4 vCPUs, summing to 18 s.", "s-dftd3, D3 dispersion energies at several volumes (10 atoms): 1 s on 4 vCPUs (AMD EPYC).", "Together these used 7.0 vCPU-minutes."]}}